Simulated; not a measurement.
{"material": "amorphous SiO₂/largely crystalline HfO₂ with an oxide layer of 75% Pr and 25% P", "family": "dipole layers between amorphous silica and largely crystalline hafnia", "design": {"dopant": "Pr", "codopant": "P", "share": 25}, "added_cations_1e14_per_cm2": {"P": 1.81, "Pr": 5.44}, "method": "Learned potentials made this structure. NEP89 quenched the two films, and PET-MAD relaxed them, and then, with every mass set to 25 u, melted the middle of the stack at 5000 K, held it at 3200 K for 4.5 ps, cooled it to 1400 K in 9 ps and then to 100 K, and relaxed it. r²SCAN in our DFT code at 500 eV (PAW, Γ point, dipole correction) then relaxed it for up to 12 steps, towards 0.12 eV/Å. Atoms tagged 0 stayed where the potentials put them, and those tagged 2 moved as one body. The undoped stacks' and crystalline oxides' values were calculated beforehand in our DFT code, with the same PAW files. A threshold shift is the vacuum step of a blank, which is the same stack with a layer of HfO₂, less this stack's. The learned potential is poor for open 4f shells, so it melted La in place of Pr, and only the DFT relaxation tells the two apart. There Pr is trivalent, with its 4f electrons held in the core, so their levels are left out of the gap. In trials with P alone, no chain of bonds joined the silica to the hafnia in 3 of 16 cells. The shift of such a cell is that of two separate faces with the oxide between them, and not of a bonded gate stack.", "check_against_measurements": "This method missed its check: for six elements, differences between mean shifts were 0.32 V off, where 0.25 was allowed and predicting no change gives 0.44. That supports a large change's direction, and not its size. The other quantities are unchecked. No measured shift was compared for P. No measured shift was compared for Pr.", "limits": "There is no silicon channel, gate metal or fixed charge, and the layer was put at the interface by hand. The potentials have no explicit long-range electrostatics. PET-MAD's energies favour large dipoles more than r²SCAN's do, so it probably exaggerates differences between layers. The slab's free faces can set its gap. The melt's height is fixed by an assumed volume for each oxide, which the added thickness mostly repeats.", "note": "This is one small glass. Its step scatters from glass to glass by 0.6 to 1.2 V, depending on the layer, so only the mean of many is a prediction. A state's shares are as our DFT code divides it among the atoms, and another division would give other shares.", "caution": "Some of these results are doubtful; see the notes after them.", "zero_of_the_shifts": "The blank only adds HfO₂ to HfO₂, which should shift nothing, yet its vacuum step lies 0.26 ± 0.05 V from that of the stack with no layer, for an unknown cause. So the zero of these shifts is unsure by about that much, and those from the blank were mostly more negative than the measured ones.", "threshold_shift_of_all_cells_V": {"mean": -0.484, "standard_error": 0.085, "cells": 127, "mean_from_the_stack_with_no_layer": -0.223}, "r2SCAN": {"vacuum_step_hafnia_less_silica_eV": -0.943, "slab_gap_eV": 3.7, "highest_filled_state_shares": {"O": 0.94, "Si": 0.0, "Hf": 0.03, "P": 0.0, "Pr": 0.02}, "lowest_empty_state_shares": {"O": 0.4, "Si": 0.0, "Hf": 0.6, "P": 0.0, "Pr": 0.0}, "threshold_shift_V": -0.286, "largest_force_left_eV_per_angstrom": 0.116, "dopants": {"P": {"effective_coordination_number": 3.98, "oxygen_bond_angstrom": 1.541, "share_of_its_oxygens_on_Si": 0.0, "share_of_its_oxygens_on_Hf": 0.5}, "Pr": {"effective_coordination_number": 5.64, "oxygen_bond_angstrom": 2.442, "share_of_its_oxygens_on_Si": 0.4, "share_of_its_oxygens_on_Hf": 0.48}}, "Si_O_Si_bridges": 43, "oxygens_on_one_Si": 9, "O_O_bonds": 0}, "structure_from_the_learned_potentials": {"cell_angstrom": [10.5, 10.5, 30.0], "elements": "O Si O O Si Si O O O O O Si O Si O Si O O Si O O O O Si Si O Si O Si O Si O O O Si Si O O Si O O O Si O Si O Si Si Si O O O Si Si O O O Si O O O O O O O Si O O O O O O O O O Hf Hf O O O O O O O O Hf O O O O O O O Hf O O O O O O Hf Hf O O O O Hf O Hf Hf O O O Hf Hf O O O O Hf O O O Hf O Hf O O O Hf Hf Hf O Hf O Hf O Hf Hf Hf Hf O O Hf O O O O O O O O P O O Pr O O Pr P Pr Pr Pr O O Pr", "tags": "1000001100100110001011011011110010101011100100010011000011100010000010102122111222221221122212122111122111111221111212211121222222222211112211111111111111111111111111", "positions_angstrom": [[8.468, 9.436, 9.802], [5.124, 1.172, 6.361], [5.323, 3.706, 8.699], [8.865, 1.651, 6.064], [7.66, 2.62, 6.582], [10.136, 1.412, 7.034], [0.107, 1.346, 12.701], [3.541, 0.425, 10.531], [8.237, 4.099, 6.33], [4.528, 6.225, 8.705], [4.599, 7.163, 11.724], [8.641, 9.618, 8.19], [7.549, 8.554, 5.339], [3.824, 3.277, 13.451], [4.067, 4.885, 12.971], [0.167, 6.698, 8.725], [8.772, 8.165, 7.488], [3.753, 8.69, 9.166], [2.772, 9.912, 9.548], [9.89, 0.076, 7.912], [7.84, 4.806, 14.358], [5.718, 8.258, 17.244], [0.75, 8.021, 7.928], [0.705, 8.136, 11.259], [4.698, 1.144, 11.385], [2.434, 0.303, 8.224], [6.229, 7.19, 11.245], [7.377, 8.083, 11.953], [4.522, 5.456, 11.518], [3.66, 4.714, 10.344], [5.025, 7.752, 8.749], [9.002, 6.321, 5.52], [5.923, 1.702, 10.409], [10.246, 2.674, 8.062], [9.155, 1.489, 12.099], [6.013, 2.256, 8.895], [4.051, 2.45, 12.076], [3.163, 4.462, 7.301], [9.933, 2.995, 9.633], [1.629, 7.416, 12.335], [5.182, 0.125, 12.525], [3.552, 1.296, 5.98], [1.809, 5.321, 6.999], [5.018, 2.949, 14.492], [9.44, 5.14, 6.548], [1.423, 5.681, 8.552], [2.34, 0.419, 6.615], [8.563, 3.387, 14.448], [8.935, 7.883, 5.88], [7.305, 10.165, 7.466], [1.546, 9.29, 10.415], [8.261, 2.506, 13.03], [4.047, 4.688, 8.693], [1.264, 8.144, 6.379], [5.156, 1.198, 7.998], [0.493, 4.634, 6.279], [6.243, 7.851, 9.773], [8.463, 9.218, 11.418], [10.329, 4.28, 10.33], [9.471, 5.82, 8.026], [0.996, 1.225, 6.209], [10.416, 8.448, 5.476], [9.927, 8.856, 11.967], [2.024, 6.709, 6.133], [6.22, 2.295, 5.87], [6.49, 9.203, 6.418], [7.465, 2.416, 8.187], [5.609, 8.139, 7.273], [10.417, 7.158, 10.216], [2.268, 9.375, 6.092], [9.229, 1.814, 10.472], [5.518, 10.246, 5.683], [4.445, 5.045, 24.611], [8.508, 4.754, 20.338], [6.93, 10.294, 22.844], [8.404, 3.294, 24.23], [9.213, 6.812, 20.505], [5.258, 5.443, 17.918], [10.228, 0.418, 15.553], [1.68, 3.291, 22.845], [4.447, 8.543, 24.608], [6.927, 3.295, 22.848], [9.652, 3.303, 22.643], [4.448, 1.544, 24.608], [0.419, 5.246, 21.017], [5.815, 5.045, 23.138], [4.405, 10.296, 22.651], [5.508, 1.658, 20.946], [5.323, 7.295, 14.94], [1.68, 6.791, 22.847], [2.005, 1.539, 24.658], [9.7, 1.546, 24.597], [2.347, 6.976, 18.559], [0.566, 5.042, 23.13], [9.973, 6.472, 18.691], [7.259, 8.546, 24.659], [2.004, 5.039, 24.66], [0.462, 1.59, 21.099], [3.104, 5.171, 20.366], [2.984, 1.653, 20.564], [2.014, 1.741, 18.577], [0.569, 8.54, 23.127], [4.401, 6.796, 22.652], [5.703, 4.652, 20.865], [8.076, 5.355, 17.414], [3.06, 5.09, 16.134], [7.217, 8.733, 18.555], [7.688, 0.148, 17.984], [6.794, 4.952, 19.21], [0.57, 1.54, 23.127], [7.26, 1.543, 24.658], [0.426, 0.186, 18.687], [0.366, 3.046, 18.765], [10.068, 10.337, 20.413], [4.07, 3.394, 20.599], [2.005, 8.542, 24.658], [8.664, 8.915, 20.091], [6.929, 6.794, 22.848], [1.682, 10.292, 22.842], [3.309, 5.275, 18.035], [1.717, 1.644, 16.631], [5.876, 9.873, 19.732], [9.698, 5.047, 24.604], [10.008, 3.391, 20.504], [9.7, 8.543, 24.599], [8.406, 6.792, 24.231], [4.4, 3.3, 22.653], [9.652, 6.795, 22.643], [7.258, 5.044, 24.661], [3.15, 3.29, 24.237], [8.406, 10.293, 24.228], [5.817, 1.544, 23.136], [9.656, 10.295, 22.643], [3.152, 10.29, 24.234], [0.484, 8.293, 20.946], [6.899, 1.278, 19.492], [3.322, 8.565, 20.785], [2.205, 7.0, 20.512], [3.152, 6.79, 24.237], [5.818, 8.545, 23.136], [4.008, 10.366, 20.37], [7.299, 6.928, 19.66], [8.696, 1.526, 20.209], [1.038, 1.57, 14.501], [8.535, 7.828, 17.217], [2.237, 0.023, 14.317], [8.158, 0.152, 12.165], [6.722, 2.995, 18.604], [7.716, 2.486, 15.553], [4.438, 9.588, 15.522], [2.169, 7.762, 15.124], [3.414, 3.288, 18.6], [9.193, 6.441, 17.332], [2.316, 3.202, 13.982], [6.861, 9.303, 15.226], [5.935, 5.003, 15.553], [6.184, 5.535, 11.262], [10.186, 6.163, 16.23], [9.434, 1.694, 17.107], [5.605, 8.586, 15.742], [3.319, 8.749, 13.391], [1.397, 5.656, 14.71], [6.461, 0.875, 14.322], [3.189, 0.028, 18.533], [10.127, 3.287, 14.881], [1.933, 9.53, 16.54]]}, "structure_after_r2SCAN": {"cell_angstrom": [10.5, 10.5, 30.0], "elements": "O Si O O Si Si O O O O O Si O Si O Si O O Si O O O O Si Si O Si O Si O Si O O O Si Si O O Si O O O Si O Si O Si Si Si O O O Si Si O O O Si O O O O O O O Si O O O O O O O O O Hf Hf O O O O O O O O Hf O O O O O O O Hf O O O O O O Hf Hf O O O O Hf O Hf Hf O O O Hf Hf O O O O Hf O O O Hf O Hf O O O Hf Hf Hf O Hf O Hf O Hf Hf Hf Hf O O Hf O O O O O O O O P O O Pr O O Pr P Pr Pr Pr O O Pr", "tags": "1000001100100110001011011011110010101011100100010011000011100010000010102122111222221221122212122111122111111221111212211121222222222211112211111111111111111111111111", "positions_angstrom": [[8.522, 9.414, 9.796], [5.124, 1.172, 6.361], [5.323, 3.706, 8.699], [8.865, 1.651, 6.064], [7.66, 2.62, 6.582], [10.136, 1.412, 7.034], [0.085, 1.413, 12.487], [3.558, 0.461, 10.516], [8.237, 4.099, 6.33], [4.528, 6.225, 8.705], [4.675, 7.179, 11.64], [8.641, 9.618, 8.19], [7.549, 8.554, 5.339], [3.856, 3.361, 13.385], [4.231, 4.942, 12.92], [0.167, 6.698, 8.725], [8.772, 8.165, 7.488], [3.753, 8.69, 9.166], [2.795, 9.929, 9.55], [9.89, 0.076, 7.912], [7.816, 4.861, 14.099], [5.84, 8.344, 16.936], [0.75, 8.021, 7.928], [0.744, 8.133, 11.246], [4.746, 1.148, 11.365], [2.434, 0.303, 8.224], [6.312, 7.185, 11.176], [7.463, 8.031, 11.907], [4.598, 5.483, 11.439], [3.66, 4.718, 10.337], [5.025, 7.752, 8.749], [9.002, 6.321, 5.52], [5.965, 1.695, 10.393], [10.246, 2.674, 8.062], [9.088, 1.498, 11.996], [6.013, 2.256, 8.895], [4.147, 2.471, 12.061], [3.163, 4.462, 7.301], [9.882, 3.008, 9.615], [1.701, 7.367, 12.267], [5.261, 0.099, 12.445], [3.552, 1.296, 5.98], [1.809, 5.321, 6.999], [4.968, 3.03, 14.499], [9.44, 5.14, 6.548], [1.423, 5.681, 8.552], [2.34, 0.419, 6.615], [8.532, 3.456, 14.265], [8.935, 7.883, 5.88], [7.305, 10.165, 7.466], [1.583, 9.3, 10.426], [8.184, 2.515, 12.896], [4.047, 4.688, 8.693], [1.264, 8.144, 6.379], [5.156, 1.198, 7.998], [0.493, 4.634, 6.279], [6.282, 7.877, 9.723], [8.521, 9.202, 11.417], [10.279, 4.285, 10.325], [9.471, 5.82, 8.026], [0.996, 1.225, 6.209], [10.416, 8.448, 5.476], [9.988, 8.851, 11.98], [2.024, 6.709, 6.133], [6.22, 2.295, 5.87], [6.49, 9.203, 6.418], [7.465, 2.416, 8.187], [5.609, 8.139, 7.273], [10.437, 7.159, 10.216], [2.268, 9.375, 6.092], [9.11, 1.828, 10.371], [5.518, 10.246, 5.683], [4.598, 5.318, 24.193], [8.66, 5.016, 19.915], [7.083, 10.567, 22.426], [8.558, 3.567, 23.812], [9.377, 7.081, 20.086], [5.348, 5.685, 17.583], [10.505, 0.42, 15.326], [1.833, 3.564, 22.427], [4.6, 8.816, 24.19], [7.08, 3.568, 22.43], [9.805, 3.576, 22.225], [4.601, 1.817, 24.19], [0.582, 5.517, 20.595], [5.968, 5.318, 22.72], [4.558, 10.569, 22.233], [5.688, 1.906, 20.565], [5.364, 7.491, 14.596], [1.833, 7.064, 22.429], [2.158, 1.812, 24.24], [9.853, 1.819, 24.179], [2.46, 7.262, 18.188], [0.719, 5.314, 22.712], [10.11, 6.699, 18.269], [7.412, 8.818, 24.241], [2.157, 5.312, 24.242], [0.618, 1.856, 20.669], [3.283, 5.44, 19.975], [3.174, 1.938, 20.18], [2.168, 2.018, 18.225], [0.722, 8.813, 22.709], [4.554, 7.069, 22.234], [5.872, 4.97, 20.509], [8.153, 5.624, 17.045], [3.26, 5.34, 15.752], [7.375, 8.993, 18.145], [7.788, 0.411, 17.546], [6.933, 5.253, 18.832], [0.723, 1.813, 22.709], [7.413, 1.816, 24.24], [0.594, 0.394, 18.302], [0.482, 3.294, 18.353], [10.23, 10.586, 20.02], [4.295, 3.659, 20.164], [2.158, 8.815, 24.24], [8.823, 9.189, 19.663], [7.082, 7.067, 22.43], [1.835, 10.565, 22.424], [3.404, 5.551, 17.661], [1.824, 1.912, 16.294], [6.029, 10.131, 19.325], [9.851, 5.32, 24.186], [10.153, 3.668, 20.091], [9.853, 8.816, 24.181], [8.559, 7.065, 23.813], [4.553, 3.572, 22.235], [9.806, 7.068, 22.224], [7.411, 5.317, 24.243], [3.303, 3.563, 23.819], [8.559, 10.566, 23.81], [5.97, 1.816, 22.718], [9.809, 10.568, 22.224], [3.305, 10.563, 23.816], [0.637, 8.564, 20.535], [7.033, 1.54, 19.071], [3.466, 8.846, 20.393], [2.378, 7.256, 20.138], [3.305, 7.063, 23.819], [5.971, 8.818, 22.718], [4.174, 10.632, 19.978], [7.45, 7.215, 19.288], [8.858, 1.803, 19.712], [1.129, 1.694, 14.209], [8.693, 8.082, 16.822], [2.442, 0.265, 14.001], [8.168, 0.13, 12.119], [6.682, 3.281, 18.295], [7.756, 2.57, 15.42], [4.619, 9.792, 15.276], [2.281, 7.962, 14.923], [3.514, 3.571, 18.206], [9.3, 6.673, 16.925], [2.301, 3.409, 13.742], [7.02, 9.387, 14.961], [5.878, 5.192, 15.264], [6.244, 5.533, 11.135], [10.244, 6.339, 15.799], [9.639, 1.864, 16.792], [5.739, 8.724, 15.45], [3.459, 8.869, 13.226], [1.492, 5.902, 14.361], [6.392, 1.009, 14.322], [3.332, 0.301, 18.159], [10.106, 3.307, 14.67], [1.99, 9.792, 16.283]]}, "notes_on_the_results": {"known_limit": "Where our DFT code holds a lanthanide's 4f shell in the core, it uses pslibrary's PAW files with an added f projector. That projector was set by agreement with VASP, so a repeat in VASP isn't wholly independent. "}, "run_times": ["melt and quench of 2 cells with the learned potential PET-MAD, 64 runs (166 atoms): 2,110 to 5,185 s each on 4 vCPUs (AMD EPYC, Intel Xeon).", "r²SCAN relaxation in our DFT code, 127 runs (166 atoms): 153 to 1,042 s each on 16 vCPUs (AMD EPYC, Intel Xeon).", "HSE06 single point in our DFT code, 4 runs (166 atoms): 473 to 722 s each on 16 vCPUs (AMD EPYC)."]}